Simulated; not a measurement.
{"formula": "MgScTa2N4", "space_group": "P2/m", "property": "plasma frequency and Fermi velocity", "method": {"name": "r²SCAN", "program": "The DFT code and BoltzTraP2 26.3.1", "known_error": "In our tests on 28 metals, its plasma frequencies missed the measured ones by 13% in the median and were mostly too high, most of all in the magnets Fe and FeSn, at 1.7 and 2.6 times the measured."}, "notes": ["BoltzTraP2 interpolated the bands from 4862 irreducible k-points. The sums over the Fermi surface are at 300 K, without spin–orbit coupling. The plasma frequency is Drude's, unscreened. All electrons are taken to have one mean free path λ, which isn't calculated. Correlations that make electrons heavier are left out."], "structure": {"cell": {"a": 5.322, "b": 3.076, "c": 5.468, "beta": 108.92}, "sites": [["Mg", "1a", 0, 0, 0], ["Sc", "1e", 0.5, 0.5, 0], ["Ta", "1f", 0, 0.5, 0.5], ["Ta", "1g", 0.5, 0, 0.5], ["N", "2m", 0.244, 0, 0.7457], ["N", "2n", 0.2489, 0.5, 0.2555]], "relaxed_in": "r²SCAN", "starting_structure": "a calculated one from the Alexandria database"}, "values": {"plasma_frequency_eV": 5.71, "rms_fermi_velocity_1e5_m_per_s": 6.49, "resistivity_times_mean_free_path_1e-16_ohm_m2": 10.5, "lowest_plasma_frequency_eV": 3.99, "highest_plasma_frequency_eV": 6.54, "resistivity_times_mean_free_path_along_best_axis_1e-16_ohm_m2": 8.25, "resistivity_times_mean_free_path_along_worst_axis_1e-16_ohm_m2": 20.4}, "ground_state": {"method": "r²SCAN", "program": "dft", "energy_above_hull_meV_per_atom": 119, "magnetic_order": "none"}, "notes_on_the_results": {"notes": ["The plasma frequency is 6.54 eV along b, 6.24 at 2° from a and 3.99 at 2° from the normal to the ab plane, with a root mean square of 5.71. On their own k-mesh, these sums have 0.31 states per eV and atom at the Fermi level.", "The resistivity times λ is 8.25 × 10⁻¹⁶ Ω m² along b, 8.60 at 2° from a and 20.4 at 2° from the normal to the ab plane, with a harmonic mean of 10.5."]}, "run_times": {"this_property": ["r²SCAN single point with band energies, 8 runs (8 atoms, 490 k-points): from 6 s (bands at 320 k-points) to 29 s (bands at 2,431 k-points) on 16 vCPUs, summing to 1.8 min.", "BoltzTraP2, band interpolation and Boltzmann transport, 3 runs (8 atoms, 4 bands): from 7 s (241 irreducible k-points) to 18 s (1,744 irreducible k-points) on 4 vCPUs (AMD EPYC), summing to 33 s.", "BoltzTraP2, band interpolation and Boltzmann transport (8 atoms, 4 bands, 4,862 irreducible k-points): 55 s on 32 vCPUs (AMD EPYC).", "Together these used 60 vCPU-minutes."]}}